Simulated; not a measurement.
{"formula": "Pd7ZnP2", "space_group": "I4/mmm", "property": "plasma frequency and Fermi velocity", "method": {"name": "r²SCAN", "program": "The DFT code and BoltzTraP2 26.3.1", "known_error": "In our tests on 28 metals, its plasma frequencies missed the measured ones by 13% in the median and were mostly too high, most of all in the magnets Fe and FeSn, at 1.7 and 2.6 times the measured."}, "notes": ["BoltzTraP2 interpolated the bands from 335 irreducible k-points. The sums over the Fermi surface are at 300 K, without spin–orbit coupling. The plasma frequency is Drude's, unscreened. All electrons are taken to have one mean free path λ, which isn't calculated. Correlations that make electrons heavier are left out."], "values": {"plasma_frequency_eV": 4.71, "rms_fermi_velocity_1e5_m_per_s": 5.95, "resistivity_times_mean_free_path_1e-16_ohm_m2": 14.8, "lowest_plasma_frequency_eV": 4.47, "highest_plasma_frequency_eV": 5.16, "resistivity_times_mean_free_path_along_best_axis_1e-16_ohm_m2": 12.8, "resistivity_times_mean_free_path_along_worst_axis_1e-16_ohm_m2": 16.2}, "structure": {"cell": {"a": 3.931, "c": 19.288}, "sites": [["Pd", "2a", 0, 0, 0], ["Pd", "4d", 0, 0.5, 0.25], ["Pd", "8g", 0, 0.5, 0.1024], ["Zn", "2b", 0, 0, 0.5], ["P", "4e", 0, 0, 0.1698]], "relaxed_in": "r²SCAN", "starting_structure": "a calculated one from the Alexandria database"}, "ground_state": {"method": "r²SCAN", "program": "dft", "energy_above_hull_meV_per_atom": 28, "magnetic_order": "none"}, "notes_on_the_results": {"notes": ["The plasma frequency is 4.47 eV in the ab plane and 5.16 along c, with a root mean square of 4.71. On their own k-mesh, these sums have 0.36 states per eV and atom at the Fermi level.", "The resistivity times λ is 16.2 × 10⁻¹⁶ Ω m² in the ab plane and 12.8 along c, with a harmonic mean of 14.8."]}, "run_times": {"this_property": ["r²SCAN single point with band energies (10 atoms, 288 k-points, bands at 65 k-points): 23 s on 4 vCPUs (AMD EPYC).", "r²SCAN single point with band energies, 4 runs (10 atoms, 288 k-points): from 11 s (bands at 157 k-points) to 17 s (bands at 320 k-points) on 16 vCPUs (AMD EPYC), summing to 62 s.", "BoltzTraP2, band interpolation and Boltzmann transport, 3 runs (10 atoms, 5 bands): from 5 s (65 irreducible k-points) to 9 s (157 irreducible k-points) on 4 vCPUs (AMD EPYC), summing to 21 s.", "Together these used 19 vCPU-minutes."]}}